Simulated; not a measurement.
{"formula": "Zr3Ir2PdZnAl2", "space_group": "Amm2", "property": "plasma frequency and Fermi velocity", "method": {"name": "r²SCAN", "program": "The DFT code and BoltzTraP2 26.3.1", "known_error": "In our tests on 28 metals, its plasma frequencies missed the measured ones by 13% in the median and were mostly too high, most of all in the magnets Fe and FeSn, at 1.7 and 2.6 times the measured."}, "notes": ["BoltzTraP2 interpolated the bands from 228 irreducible k-points. The sums over the Fermi surface are at 300 K, without spin–orbit coupling. The plasma frequency is Drude's, unscreened. All electrons are taken to have one mean free path λ, which isn't calculated. Correlations that make electrons heavier are left out."], "values": {"plasma_frequency_eV": 3.45, "rms_fermi_velocity_1e5_m_per_s": 4.51, "resistivity_times_mean_free_path_1e-16_ohm_m2": 20.2, "lowest_plasma_frequency_eV": 2.18, "highest_plasma_frequency_eV": 4.99, "resistivity_times_mean_free_path_along_best_axis_1e-16_ohm_m2": 10.5, "resistivity_times_mean_free_path_along_worst_axis_1e-16_ohm_m2": 42.6}, "structure": {"cell": {"a": 3.444, "b": 12.423, "c": 7.266}, "sites": [["Zr", "2a", 0, 0, 0], ["Zr", "4d", 0, 0.2013, 0.3797], ["Ir", "4e", 0.5, 0.1701, 0.0813], ["Pd", "2a", 0, 0, 0.5891], ["Zn", "2b", 0.5, 0, 0.3193], ["Al", "4e", 0.5, 0.1291, 0.7182]], "relaxed_in": "r²SCAN", "starting_structure": "a calculated one from the Open Quantum Materials Database"}, "ground_state": {"method": "r²SCAN", "program": "dft", "energy_above_hull_meV_per_atom": 7, "magnetic_order": "none"}, "notes_on_the_results": {"notes": ["The plasma frequency is 4.99 eV along a, 2.44 along c and 2.18 along b, with a root mean square of 3.45. On their own k-mesh, these sums have 0.39 states per eV and atom at the Fermi level.", "The resistivity times λ is 10.5 × 10⁻¹⁶ Ω m² along a, 33.3 along c and 42.6 along b, with a harmonic mean of 20.2."]}, "run_times": {"this_property": ["r²SCAN single point with band energies (9 atoms, 288 k-points, bands at 92 k-points): 28 s on 4 vCPUs (AMD EPYC).", "r²SCAN single point with band energies, 2 runs (9 atoms, 288 k-points): 12 s (bands at 228 k-points) and 22 s (bands at 320 k-points) on 16 vCPUs (AMD EPYC).", "BoltzTraP2, band interpolation and Boltzmann transport, 2 runs (9 atoms, 6 bands): 4 s (92 irreducible k-points) and 5 s (228 irreducible k-points) on 4 vCPUs (AMD EPYC).", "Together these used 12 vCPU-minutes."]}}